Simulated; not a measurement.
{"material": "amorphous Al₀.₈Ta₀.₂O₁.₇ on GaN", "family": "amorphous insulators on GaN and silicon carbide", "design": {"channel": "GaN", "host": "Al", "guest": "Ta", "share": 0.2, "nitrogen": 0}, "what": "one periodic stack of amorphous Al₀.₈Ta₀.₂O₁.₇ and GaN(0001), with two interfaces", "formula": "Al37Ga120Ta9H18N120O87", "method": "Quenched from the melt with the learned potential PET-MAD, and partly relaxed in r²SCAN with the channel's inner planes held. The barriers use this stack's line-up, HSE06 edges for the channel, and dielectric-dependent PBE0 edges for the vibrating glass. The channel is two mirrored halves, whose backs are capped with hydrogen and face each other across a gap.", "check_against_measurements": {"summary": "Barriers for holes were compared with 18 photoemission values from three groups, mostly of simple oxides on GaN. A change of insulator within one group's values was 0.63 eV off, against 1.03 eV for predicting no change, but among the metal oxides alone it was hardly better than predicting no change. Barriers for electrons failed the same check (1.6 eV off, no better than no change), and oxynitrides, the interface's own dipole and the other properties are unchecked.", "properties": {"barrier for holes": {"bar": "missed, with an error in a change of 0.63 eV, where 0.5 was allowed and predicting no change gives 1.03", "least_change_taken_as_resolved": "0.65 eV"}}, "failed": {"barrier for electrons": "an error in a change of 1.63 eV, against a bar of 0.50 and 1.60 for predicting no change"}}, "known_limit": "Against 12 measured cases on GaN and SiC, ten of this method's conduction edges were within about 0.8 eV, as often high as low. MgO's was about 3 eV too low, and that of an oxide of Al and Ti 1.5 eV too high. So a change in the barrier for electrons between insulators was no better than predicting none.", "caveats": ["By our own rule, a cell is partly crystallised if its cations' strongest Bragg peak is over half a perfect crystal's. Glassy ones have 0.15 to 0.4 of it, and some lie between.", "The hybrid's gaps of these glasses can miss those of real films by about 2 eV either way. Silica's is 9.9 eV against a measured 8.9 (Afanas'ev and Stesmans, 2000), and MgO's barriers on GaN are 2.3 eV for holes and 0.1 for electrons, against a measured 1.2 and 2.8 (Supardan and colleagues, 2019)."], "against_photoemission": "This very pair wasn't compared. In the check's Al₂O₃ on GaN, the insulator's conduction edge over the channel's valence edge is 0.13 eV above the median of 3 series of measurements (whose values span 0.8 eV), and the barrier for holes is within 0.1 eV of the median of 2 series of measurements (whose values span 0.8 eV). This design may miss by another amount.", "quench_ps": 13.8, "partly_crystallised": false, "strongest_bragg_peak_of_the_cations": 0.229, "barriers_ev": {"electrons": 2.999, "holes": 0.948}, "r2scan_gap_at_one_k_point_ev": 1.331, "largest_force_left_ev_angstrom": 0.137, "structure_from_learned_potential": {"lattice_angstrom": [[9.567, 5.524, 0.0], [-9.567, 5.524, 0.0], [0.0, 0.0, 46.151]], "sites_fractional": [["Ga", 0.996, 0.4945, 0.6068], ["Ga", 0.1684, 0.8338, 0.6102], ["Ga", 0.9992, 0.9981, 0.6091], ["Ga", 0.1652, 0.3327, 0.6051], ["Ga", 0.3318, 0.6653, 0.608], ["Ga", 0.3316, 0.1643, 0.6088], ["Ga", 0.497, 0.5057, 0.6043], ["Ga", 0.6705, 0.8367, 0.6103], ["Ga", 0.5001, 0.0024, 0.6089], ["Ga", 0.6617, 0.3359, 0.6098], ["Ga", 0.8247, 0.6631, 0.608], ["Ga", 0.8359, 0.1642, 0.6052], ["N", 0.1637, 0.6655, 0.5951], ["N", 0.333, 0.9993, 0.5939], ["N", 0.1657, 0.1637, 0.5946], ["N", 0.3295, 0.5015, 0.5922], ["N", 0.5009, 0.8351, 0.5956], ["N", 0.4968, 0.3341, 0.5945], ["N", 0.6654, 0.6709, 0.5929], ["N", 0.8354, 0.9971, 0.5929], ["N", 0.6669, 0.1707, 0.596], ["N", 0.8286, 0.4977, 0.5948], ["N", 0.998, 0.829, 0.5963], ["N", 0.9994, 0.3321, 0.5917], ["Ga", 0.1665, 0.667, 0.5523], ["Ga", 0.3331, 0.9995, 0.552], ["Ga", 0.1664, 0.1655, 0.5519], ["Ga", 0.3326, 0.5006, 0.5506], ["Ga", 0.5009, 0.8337, 0.5526], ["Ga", 0.4995, 0.3327, 0.5518], ["Ga", 0.6673, 0.6686, 0.5513], ["Ga", 0.8336, 0.9987, 0.5514], ["Ga", 0.6662, 0.1672, 0.5523], ["Ga", 0.8322, 0.4994, 0.552], ["Ga", 0.0001, 0.8328, 0.5527], ["Ga", 0.9999, 0.3333, 0.5505], ["N", 0.0, 0.5, 0.5378], ["N", 0.1667, 0.8333, 0.5378], ["N", 0.0, 0.0, 0.5378], ["N", 0.1667, 0.3333, 0.5378], ["N", 0.3333, 0.6667, 0.5378], ["N", 0.3333, 0.1667, 0.5378], ["N", 0.5, 0.5, 0.5378], ["N", 0.6667, 0.8333, 0.5378], ["N", 0.5, 0.0, 0.5378], ["N", 0.6667, 0.3333, 0.5378], ["N", 0.8333, 0.6667, 0.5378], ["N", 0.8333, 0.1667, 0.5378], ["Ga", 0.0, 0.5, 0.4954], ["Ga", 0.1667, 0.8333, 0.4954], ["Ga", 0.0, 0.0, 0.4954], ["Ga", 0.1667, 0.3333, 0.4954], ["Ga", 0.3333, 0.6667, 0.4954], ["Ga", 0.3333, 0.1667, 0.4954], ["Ga", 0.5, 0.5, 0.4954], ["Ga", 0.6667, 0.8333, 0.4954], ["Ga", 0.5, 0.0, 0.4954], ["Ga", 0.6667, 0.3333, 0.4954], ["Ga", 0.8333, 0.6667, 0.4954], ["Ga", 0.8333, 0.1667, 0.4954], ["N", 0.1667, 0.6667, 0.4815], ["N", 0.3333, 1.0, 0.4815], ["N", 0.1667, 0.1667, 0.4815], ["N", 0.3333, 0.5, 0.4815], ["N", 0.5, 0.8333, 0.4815], ["N", 0.5, 0.3333, 0.4815], ["N", 0.6667, 0.6667, 0.4815], ["N", 0.8333, 1.0, 0.4815], ["N", 0.6667, 0.1667, 0.4815], ["N", 0.8333, 0.5, 0.4815], ["N", 0.0, 0.8333, 0.4815], ["N", 1.0, 0.3333, 0.4815], ["Ga", 0.1667, 0.6667, 0.4391], ["Ga", 0.3333, 1.0, 0.4391], ["Ga", 0.1667, 0.1667, 0.4391], ["Ga", 0.3333, 0.5, 0.4391], ["Ga", 0.5, 0.8333, 0.4391], ["Ga", 0.5, 0.3333, 0.4391], ["Ga", 0.6667, 0.6667, 0.4391], ["Ga", 0.8333, 1.0, 0.4391], ["Ga", 0.6667, 0.1667, 0.4391], ["Ga", 0.8333, 0.5, 0.4391], ["Ga", 0.0, 0.8333, 0.4391], ["Ga", 1.0, 0.3333, 0.4391], ["N", 0.0, 0.5, 0.4253], ["N", 0.1667, 0.8333, 0.4253], ["N", 0.0, 0.0, 0.4253], ["N", 0.1667, 0.3333, 0.4253], ["N", 0.3333, 0.6667, 0.4253], ["N", 0.3333, 0.1667, 0.4253], ["N", 0.5, 0.5, 0.4253], ["N", 0.6667, 0.8333, 0.4253], ["N", 0.5, 0.0, 0.4253], ["N", 0.6667, 0.3333, 0.4253], ["N", 0.8333, 0.6667, 0.4253], ["N", 0.8333, 0.1667, 0.4253], ["Ga", 0.0, 0.5, 0.3828], ["Ga", 0.1667, 0.8333, 0.3828], ["Ga", 0.0, 0.0, 0.3828], ["Ga", 0.1667, 0.3333, 0.3828], ["Ga", 0.3333, 0.6667, 0.3828], ["Ga", 0.3333, 0.1667, 0.3828], ["Ga", 0.5, 0.5, 0.3828], ["Ga", 0.6667, 0.8333, 0.3828], ["Ga", 0.5, 0.0, 0.3828], ["Ga", 0.6667, 0.3333, 0.3828], ["Ga", 0.8333, 0.6667, 0.3828], ["Ga", 0.8333, 0.1667, 0.3828], ["N", 0.1667, 0.6667, 0.369], ["N", 0.3333, 1.0, 0.369], ["N", 0.1667, 0.1667, 0.369], ["N", 0.3333, 0.5, 0.369], ["N", 0.5, 0.8333, 0.369], ["N", 0.5, 0.3333, 0.369], ["N", 0.6667, 0.6667, 0.369], ["N", 0.8333, 1.0, 0.369], ["N", 0.6667, 0.1667, 0.369], ["N", 0.8333, 0.5, 0.369], ["N", 0.0, 0.8333, 0.369], ["N", 1.0, 0.3333, 0.369], ["H", 0.3333, 1.0, 0.3469], ["H", 0.1667, 0.1667, 0.3469], ["H", 0.3333, 0.5, 0.3469], ["H", 0.5, 0.8333, 0.3469], ["H", 0.6667, 0.6667, 0.3469], ["H", 0.6667, 0.1667, 0.3469], ["H", 0.8333, 0.5, 0.3469], ["H", 0.0, 0.8333, 0.3469], ["H", 1.0, 0.3333, 0.3469], ["Ga", 0.9936, 0.4967, 0.0019], ["Ga", 0.1737, 0.8334, 0.0007], ["Ga", 0.0033, 0.9978, 0.999], ["Ga", 0.1612, 0.3366, 0.0004], ["Ga", 0.3369, 0.6683, 0.0017], ["Ga", 0.3342, 0.1679, 0.0018], ["Ga", 0.4932, 0.4975, 0.0005], ["Ga", 0.671, 0.8362, 0.9979], ["Ga", 0.5032, 0.0, 1.0], ["Ga", 0.6608, 0.3342, 0.0018], ["Ga", 0.8331, 0.6683, 0.0032], ["Ga", 0.8353, 0.1664, 0.9998], ["N", 0.1652, 0.6634, 0.0136], ["N", 0.3377, 0.0025, 0.0148], ["N", 0.1649, 0.1687, 0.0126], ["N", 0.3294, 0.4991, 0.0149], ["N", 0.5051, 0.834, 0.0143], ["N", 0.4957, 0.3341, 0.0154], ["N", 0.662, 0.6655, 0.0133], ["N", 0.8381, 0.0007, 0.0135], ["N", 0.6683, 0.1693, 0.0132], ["N", 0.8291, 0.4999, 0.0155], ["N", 0.0052, 0.8338, 0.0145], ["N", 0.996, 0.3323, 0.0152], ["Ga", 0.1665, 0.6663, 0.0564], ["Ga", 0.3347, 0.0004, 0.0567], ["Ga", 0.166, 0.1668, 0.0559], ["Ga", 0.333, 0.4997, 0.0567], ["Ga", 0.5015, 0.8336, 0.0563], ["Ga", 0.4995, 0.3336, 0.0571], ["Ga", 0.6654, 0.667, 0.0561], ["Ga", 0.834, 0.9999, 0.0559], ["Ga", 0.6673, 0.1668, 0.056], ["Ga", 0.8328, 0.4998, 0.0572], ["Ga", 0.0016, 0.8343, 0.0566], ["Ga", 0.9995, 0.3328, 0.0569], ["N", 0.0, 0.5, 0.0701], ["N", 0.1667, 0.8333, 0.0701], ["N", 0.0, 0.0, 0.0701], ["N", 0.1667, 0.3333, 0.0701], ["N", 0.3333, 0.6667, 0.0701], ["N", 0.3333, 0.1667, 0.0701], ["N", 0.5, 0.5, 0.0701], ["N", 0.6667, 0.8333, 0.0701], ["N", 0.5, 0.0, 0.0701], ["N", 0.6667, 0.3333, 0.0701], ["N", 0.8333, 0.6667, 0.0701], ["N", 0.8333, 0.1667, 0.0701], ["Ga", 0.0, 0.5, 0.1126], ["Ga", 0.1667, 0.8333, 0.1126], ["Ga", 0.0, 0.0, 0.1126], ["Ga", 0.1667, 0.3333, 0.1126], ["Ga", 0.3333, 0.6667, 0.1126], ["Ga", 0.3333, 0.1667, 0.1126], ["Ga", 0.5, 0.5, 0.1126], ["Ga", 0.6667, 0.8333, 0.1126], ["Ga", 0.5, 0.0, 0.1126], ["Ga", 0.6667, 0.3333, 0.1126], ["Ga", 0.8333, 0.6667, 0.1126], ["Ga", 0.8333, 0.1667, 0.1126], ["N", 0.1667, 0.6667, 0.1264], ["N", 0.3333, 1.0, 0.1264], ["N", 0.1667, 0.1667, 0.1264], ["N", 0.3333, 0.5, 0.1264], ["N", 0.5, 0.8333, 0.1264], ["N", 0.5, 0.3333, 0.1264], ["N", 0.6667, 0.6667, 0.1264], ["N", 0.8333, 1.0, 0.1264], ["N", 0.6667, 0.1667, 0.1264], ["N", 0.8333, 0.5, 0.1264], ["N", 0.0, 0.8333, 0.1264], ["N", 1.0, 0.3333, 0.1264], ["Ga", 0.1667, 0.6667, 0.1688], ["Ga", 0.3333, 1.0, 0.1688], ["Ga", 0.1667, 0.1667, 0.1688], ["Ga", 0.3333, 0.5, 0.1688], ["Ga", 0.5, 0.8333, 0.1688], ["Ga", 0.5, 0.3333, 0.1688], ["Ga", 0.6667, 0.6667, 0.1688], ["Ga", 0.8333, 1.0, 0.1688], ["Ga", 0.6667, 0.1667, 0.1688], ["Ga", 0.8333, 0.5, 0.1688], ["Ga", 0.0, 0.8333, 0.1688], ["Ga", 1.0, 0.3333, 0.1688], ["N", 0.0, 0.5, 0.1827], ["N", 0.1667, 0.8333, 0.1827], ["N", 0.0, 0.0, 0.1827], ["N", 0.1667, 0.3333, 0.1827], ["N", 0.3333, 0.6667, 0.1827], ["N", 0.3333, 0.1667, 0.1827], ["N", 0.5, 0.5, 0.1827], ["N", 0.6667, 0.8333, 0.1827], ["N", 0.5, 0.0, 0.1827], ["N", 0.6667, 0.3333, 0.1827], ["N", 0.8333, 0.6667, 0.1827], ["N", 0.8333, 0.1667, 0.1827], ["Ga", 0.0, 0.5, 0.2251], ["Ga", 0.1667, 0.8333, 0.2251], ["Ga", 0.0, 0.0, 0.2251], ["Ga", 0.1667, 0.3333, 0.2251], ["Ga", 0.3333, 0.6667, 0.2251], ["Ga", 0.3333, 0.1667, 0.2251], ["Ga", 0.5, 0.5, 0.2251], ["Ga", 0.6667, 0.8333, 0.2251], ["Ga", 0.5, 0.0, 0.2251], ["Ga", 0.6667, 0.3333, 0.2251], ["Ga", 0.8333, 0.6667, 0.2251], ["Ga", 0.8333, 0.1667, 0.2251], ["N", 0.1667, 0.6667, 0.239], ["N", 0.3333, 1.0, 0.239], ["N", 0.1667, 0.1667, 0.239], ["N", 0.3333, 0.5, 0.239], ["N", 0.5, 0.8333, 0.239], ["N", 0.5, 0.3333, 0.239], ["N", 0.6667, 0.6667, 0.239], ["N", 0.8333, 1.0, 0.239], ["N", 0.6667, 0.1667, 0.239], ["N", 0.8333, 0.5, 0.239], ["N", 0.0, 0.8333, 0.239], ["N", 1.0, 0.3333, 0.239], ["H", 0.3333, 1.0, 0.2611], ["H", 0.1667, 0.1667, 0.2611], ["H", 0.3333, 0.5, 0.2611], ["H", 0.5, 0.8333, 0.2611], ["H", 0.6667, 0.6667, 0.2611], ["H", 0.6667, 0.1667, 0.2611], ["H", 0.8333, 0.5, 0.2611], ["H", 0.0, 0.8333, 0.2611], ["H", 1.0, 0.3333, 0.2611], ["O", 0.4864, 0.3554, 0.9083], ["O", 0.1759, 0.1612, 0.698], ["Al", 0.626, 0.0597, 0.7659], ["O", 0.3427, 0.914, 0.8658], ["Al", 0.2031, 0.9992, 0.9465], ["Al", 0.98, 0.3451, 0.9432], ["O", 0.2757, 0.4777, 0.9095], ["O", 0.3728, 0.1559, 0.7903], ["O", 0.3741, 0.8324, 0.6983], ["O", 0.4075, 0.4447, 0.6916], ["Al", 0.0722, 0.4456, 0.7242], ["Al", 0.8259, 0.3597, 0.889], ["O", 0.9258, 0.1296, 0.6915], ["Al", 0.1998, 0.6769, 0.8095], ["Al", 0.936, 0.5599, 0.8289], ["O", 0.8442, 0.2455, 0.8568], ["Al", 0.361, 0.2925, 0.7747], ["Ta", 0.1661, 0.9572, 0.8739], ["O", 0.7772, 0.8501, 0.8513], ["Al", 0.8073, 0.502, 0.9495], ["O", 0.9056, 0.7215, 0.7486], ["Ta", 0.6065, 0.4945, 0.6688], ["Al", 0.317, 0.4994, 0.665], ["O", 0.8911, 0.5142, 0.8654], ["Ta", 0.1832, 0.5156, 0.8792], ["Ta", 0.4945, 0.6704, 0.775], ["O", 0.9339, 0.3693, 0.7498], ["O", 0.3786, 0.2607, 0.7381], ["O", 0.9339, 0.459, 0.9633], ["Al", 0.4099, 0.1946, 0.8277], ["Al", 0.8537, 0.9797, 0.6672], ["O", 0.028, 0.9603, 0.959], ["O", 0.6873, 0.25, 0.7616], ["O", 0.6049, 0.3262, 0.6527], ["O", 0.3966, 0.7046, 0.7468], ["O", 0.1429, 0.3799, 0.9615], ["O", 0.4077, 0.4664, 0.7794], ["Ta", 0.7205, 0.9319, 0.8161], ["Al", 0.8534, 0.822, 0.9448], ["O", 0.4333, 0.4566, 0.9614], ["O", 0.7095, 0.8566, 0.6485], ["O", 0.1156, 0.6245, 0.7237], ["Al", 0.9872, 0.2643, 0.8359], ["O", 0.8738, 0.1499, 0.6434], ["Al", 0.0571, 0.7484, 0.7294], ["O", 0.5087, 0.8935, 0.9134], ["O", 0.3319, 0.6656, 0.6491], ["O", 0.9047, 0.3515, 0.699], ["O", 0.7536, 0.1186, 0.7972], ["O", 0.8125, 0.878, 0.707], ["O", 0.5899, 0.8856, 0.782], ["O", 0.352, 0.6696, 0.9615], ["O", 0.4754, 0.3574, 0.8414], ["O", 0.2022, 0.8508, 0.65], ["O", 0.1365, 0.3595, 0.8573], ["Al", 0.3112, 0.5033, 0.9454], ["Al", 0.8579, 0.0389, 0.724], ["Al", 0.8532, 0.3095, 0.7838], ["O", 0.8341, 0.6517, 0.8184], ["Ta", 0.992, 0.3134, 0.6672], ["O", 0.2304, 0.8638, 0.9618], ["Al", 0.7685, 0.2628, 0.7263], ["O", 0.3367, 0.1667, 0.961], ["Al", 0.2981, 0.7651, 0.7301], ["O", 0.6077, 0.223, 0.705], ["O", 0.8134, 0.5022, 0.9134], ["O", 0.5881, 0.9323, 0.8412], ["O", 0.5339, 0.1349, 0.8276], ["O", 0.9735, 0.0794, 0.7532], ["O", 0.6557, 0.3028, 0.8716], ["Al", 0.5648, 0.3971, 0.8744], ["O", 0.7271, 0.8631, 0.9594], ["O", 0.4902, 0.0047, 0.6499], ["Al", 0.8593, 0.6346, 0.886], ["O", 0.6987, 0.5736, 0.703], ["O", 0.1654, 0.4369, 0.6916], ["O", 0.2476, 0.7178, 0.912], ["O", 0.0128, 0.991, 0.6507], ["O", 0.2516, 0.068, 0.8417], ["Al", 0.3458, 0.8299, 0.6627], ["O", 0.7982, 0.9945, 0.9069], ["Al", 0.444, 0.9558, 0.8346], ["O", 0.3559, 0.0688, 0.6968], ["Al", 0.3566, 0.8181, 0.9417], ["O", 0.0184, 0.7765, 0.8693], ["O", 0.4789, 0.5252, 0.6441], ["O", 0.688, 0.5819, 0.8695], ["Ta", 0.1746, 0.0178, 0.6771], ["O", 0.8542, 0.1738, 0.9597], ["O", 0.7546, 0.6066, 0.6456], ["Al", 0.7068, 0.258, 0.839], ["O", 0.1889, 0.3863, 0.7429], ["O", 0.0244, 0.3432, 0.8005], ["O", 0.1922, 0.2414, 0.7907], ["O", 0.8533, 0.8733, 0.7933], ["O", 0.9981, 0.4013, 0.907], ["O", 0.0463, 0.0283, 0.8807], ["Al", 0.2764, 0.3259, 0.7161], ["O", 0.6364, 0.6835, 0.7521], ["Al", 0.9403, 0.7526, 0.7881], ["Al", 0.459, 0.152, 0.7285], ["Ta", 0.0252, 0.0549, 0.7893], ["O", 0.3572, 0.6616, 0.8661], ["O", 0.0401, 0.6632, 0.7966], ["O", 0.9399, 0.0892, 0.8236], ["Ta", 0.6891, 0.034, 0.9305], ["O", 0.6387, 0.3733, 0.963], ["O", 0.9668, 0.4394, 0.6449], ["O", 0.7285, 0.2013, 0.9157], ["O", 0.2443, 0.9998, 0.9114], ["Al", 0.7658, 0.7207, 0.7263], ["O", 0.1072, 0.9376, 0.7877], ["O", 0.2112, 0.8434, 0.75], ["O", 0.453, 0.0285, 0.755], ["O", 0.2791, 0.5882, 0.7944], ["O", 0.1168, 0.592, 0.8421], ["O", 0.0736, 0.8613, 0.7009], ["Al", 0.4741, 0.3307, 0.944], ["O", 0.173, 0.3556, 0.6448], ["O", 0.3329, 0.1435, 0.6486], ["O", 0.5193, 0.9735, 0.9614], ["O", 0.8528, 0.781, 0.9085], ["O", 0.322, 0.8659, 0.8064], ["O", 0.5983, 0.71, 0.8139], ["Al", 0.7066, 0.6736, 0.8371], ["Al", 0.868, 0.9171, 0.884], ["Al", 0.494, 0.1505, 0.6697], ["O", 0.8368, 0.6673, 0.9629], ["Al", 0.2939, 0.9669, 0.7785], ["O", 0.7312, 0.0808, 0.734], ["Al", 0.3807, 0.8048, 0.886], ["Al", 0.1953, 0.4093, 0.7826], ["O", 0.8128, 0.3889, 0.8132]]}, "structure_after_r2scan": {"lattice_angstrom": [[9.567, 5.524, 0.0], [-9.567, 5.524, 0.0], [0.0, 0.0, 46.151]], "sites_fractional": [["Ga", 0.9973, 0.4937, 0.6068], ["Ga", 0.1703, 0.8334, 0.6102], ["Ga", 0.0008, 0.9982, 0.6092], ["Ga", 0.1671, 0.3326, 0.605], ["Ga", 0.3336, 0.6647, 0.6079], ["Ga", 0.3332, 0.1639, 0.6086], ["Ga", 0.499, 0.5051, 0.6044], ["Ga", 0.6726, 0.8366, 0.6101], ["Ga", 0.5015, 0.0022, 0.6087], ["Ga", 0.6636, 0.3355, 0.6098], ["Ga", 0.8261, 0.6629, 0.6079], ["Ga", 0.8383, 0.1642, 0.6052], ["N", 0.1652, 0.6647, 0.595], ["N", 0.3346, 0.9993, 0.5937], ["N", 0.1671, 0.1635, 0.5945], ["N", 0.3318, 0.5015, 0.5922], ["N", 0.5025, 0.835, 0.5955], ["N", 0.4986, 0.3338, 0.5944], ["N", 0.6667, 0.6704, 0.5928], ["N", 0.8373, 0.997, 0.5927], ["N", 0.669, 0.1704, 0.5958], ["N", 0.8303, 0.4974, 0.5947], ["N", 0.9996, 0.829, 0.5962], ["N", 0.0015, 0.3318, 0.5915], ["Ga", 0.1667, 0.6669, 0.5524], ["Ga", 0.3334, 0.9996, 0.552], ["Ga", 0.1664, 0.1654, 0.552], ["Ga", 0.3329, 0.5008, 0.5507], ["Ga", 0.5012, 0.8338, 0.5527], ["Ga", 0.4997, 0.3327, 0.5519], ["Ga", 0.6674, 0.6686, 0.5514], ["Ga", 0.8339, 0.9986, 0.5514], ["Ga", 0.6666, 0.1674, 0.5524], ["Ga", 0.8324, 0.4994, 0.5521], ["Ga", 0.0003, 0.8328, 0.5528], ["Ga", 0.0003, 0.3333, 0.5505], ["N", 0.0, 0.5, 0.5378], ["N", 0.1667, 0.8333, 0.5378], ["N", 0.0, 0.0, 0.5378], ["N", 0.1667, 0.3333, 0.5378], ["N", 0.3333, 0.6667, 0.5378], ["N", 0.3333, 0.1667, 0.5378], ["N", 0.5, 0.5, 0.5378], ["N", 0.6667, 0.8333, 0.5378], ["N", 0.5, 0.0, 0.5378], ["N", 0.6667, 0.3333, 0.5378], ["N", 0.8333, 0.6667, 0.5378], ["N", 0.8333, 0.1667, 0.5378], ["Ga", 0.0, 0.5, 0.4954], ["Ga", 0.1667, 0.8333, 0.4954], ["Ga", 0.0, 0.0, 0.4954], ["Ga", 0.1667, 0.3333, 0.4954], ["Ga", 0.3333, 0.6667, 0.4954], ["Ga", 0.3333, 0.1667, 0.4954], ["Ga", 0.5, 0.5, 0.4954], ["Ga", 0.6667, 0.8333, 0.4954], ["Ga", 0.5, 0.0, 0.4954], ["Ga", 0.6667, 0.3333, 0.4954], ["Ga", 0.8333, 0.6667, 0.4954], ["Ga", 0.8333, 0.1667, 0.4954], ["N", 0.1667, 0.6667, 0.4815], ["N", 0.3333, 1.0, 0.4815], ["N", 0.1667, 0.1667, 0.4815], ["N", 0.3333, 0.5, 0.4815], ["N", 0.5, 0.8333, 0.4815], ["N", 0.5, 0.3333, 0.4815], ["N", 0.6667, 0.6667, 0.4815], ["N", 0.8333, 1.0, 0.4815], ["N", 0.6667, 0.1667, 0.4815], ["N", 0.8333, 0.5, 0.4815], ["N", 0.0, 0.8333, 0.4815], ["N", 1.0, 0.3333, 0.4815], ["Ga", 0.1667, 0.6667, 0.4391], ["Ga", 0.3333, 1.0, 0.4391], ["Ga", 0.1667, 0.1667, 0.4391], ["Ga", 0.3333, 0.5, 0.4391], ["Ga", 0.5, 0.8333, 0.4391], ["Ga", 0.5, 0.3333, 0.4391], ["Ga", 0.6667, 0.6667, 0.4391], ["Ga", 0.8333, 1.0, 0.4391], ["Ga", 0.6667, 0.1667, 0.4391], ["Ga", 0.8333, 0.5, 0.4391], ["Ga", 0.0, 0.8333, 0.4391], ["Ga", 1.0, 0.3333, 0.4391], ["N", 0.0, 0.5, 0.4253], ["N", 0.1667, 0.8333, 0.4253], ["N", 0.0, 0.0, 0.4253], ["N", 0.1667, 0.3333, 0.4253], ["N", 0.3333, 0.6667, 0.4253], ["N", 0.3333, 0.1667, 0.4253], ["N", 0.5, 0.5, 0.4253], ["N", 0.6667, 0.8333, 0.4253], ["N", 0.5, 0.0, 0.4253], ["N", 0.6667, 0.3333, 0.4253], ["N", 0.8333, 0.6667, 0.4253], ["N", 0.8333, 0.1667, 0.4253], ["Ga", 0.0, 0.5, 0.3828], ["Ga", 0.1667, 0.8333, 0.3828], ["Ga", 0.0, 0.0, 0.3828], ["Ga", 0.1667, 0.3333, 0.3828], ["Ga", 0.3333, 0.6667, 0.3828], ["Ga", 0.3333, 0.1667, 0.3828], ["Ga", 0.5, 0.5, 0.3828], ["Ga", 0.6667, 0.8333, 0.3828], ["Ga", 0.5, 0.0, 0.3828], ["Ga", 0.6667, 0.3333, 0.3828], ["Ga", 0.8333, 0.6667, 0.3828], ["Ga", 0.8333, 0.1667, 0.3828], ["N", 0.1667, 0.6667, 0.369], ["N", 0.3333, 1.0, 0.369], ["N", 0.1667, 0.1667, 0.369], ["N", 0.3333, 0.5, 0.369], ["N", 0.5, 0.8333, 0.369], ["N", 0.5, 0.3333, 0.369], ["N", 0.6667, 0.6667, 0.369], ["N", 0.8333, 1.0, 0.369], ["N", 0.6667, 0.1667, 0.369], ["N", 0.8333, 0.5, 0.369], ["N", 0.0, 0.8333, 0.369], ["N", 1.0, 0.3333, 0.369], ["H", 0.3333, 1.0, 0.3469], ["H", 0.1667, 0.1667, 0.3469], ["H", 0.3333, 0.5, 0.3469], ["H", 0.5, 0.8333, 0.3469], ["H", 0.6667, 0.6667, 0.3469], ["H", 0.6667, 0.1667, 0.3469], ["H", 0.8333, 0.5, 0.3469], ["H", 0.0, 0.8333, 0.3469], ["H", 1.0, 0.3333, 0.3469], ["Ga", 0.9939, 0.4971, 0.0014], ["Ga", 0.1733, 0.834, 0.0002], ["Ga", 0.0032, 0.9985, 0.9985], ["Ga", 0.1616, 0.3373, 1.0], ["Ga", 0.3371, 0.6687, 0.0011], ["Ga", 0.3343, 0.1683, 0.0012], ["Ga", 0.4932, 0.4978, 0.0], ["Ga", 0.6712, 0.8363, 0.9975], ["Ga", 0.503, 0.0003, 0.9996], ["Ga", 0.6607, 0.3346, 0.0012], ["Ga", 0.8332, 0.6686, 0.0027], ["Ga", 0.8354, 0.167, 0.9992], ["N", 0.1654, 0.6641, 0.0133], ["N", 0.3377, 0.0031, 0.0146], ["N", 0.165, 0.1692, 0.0124], ["N", 0.3297, 0.4995, 0.0146], ["N", 0.5052, 0.8344, 0.0141], ["N", 0.496, 0.3345, 0.0151], ["N", 0.6622, 0.6656, 0.0131], ["N", 0.8383, 0.0016, 0.0132], ["N", 0.6686, 0.1699, 0.0129], ["N", 0.8293, 0.5001, 0.0151], ["N", 0.005, 0.8344, 0.0142], ["N", 0.9962, 0.3328, 0.0148], ["Ga", 0.1665, 0.6664, 0.0561], ["Ga", 0.3345, 0.0006, 0.0564], ["Ga", 0.1658, 0.1669, 0.0557], ["Ga", 0.3328, 0.4998, 0.0565], ["Ga", 0.5016, 0.8338, 0.0561], ["Ga", 0.4994, 0.3337, 0.0568], ["Ga", 0.6651, 0.6668, 0.0559], ["Ga", 0.834, 0.0001, 0.0556], ["Ga", 0.6671, 0.1669, 0.0557], ["Ga", 0.8327, 0.4998, 0.0569], ["Ga", 0.0013, 0.8342, 0.0564], ["Ga", 0.9993, 0.3327, 0.0566], ["N", 0.0, 0.5, 0.0701], ["N", 0.1667, 0.8333, 0.0701], ["N", 0.0, 0.0, 0.0701], ["N", 0.1667, 0.3333, 0.0701], ["N", 0.3333, 0.6667, 0.0701], ["N", 0.3333, 0.1667, 0.0701], ["N", 0.5, 0.5, 0.0701], ["N", 0.6667, 0.8333, 0.0701], ["N", 0.5, 0.0, 0.0701], ["N", 0.6667, 0.3333, 0.0701], ["N", 0.8333, 0.6667, 0.0701], ["N", 0.8333, 0.1667, 0.0701], ["Ga", 0.0, 0.5, 0.1126], ["Ga", 0.1667, 0.8333, 0.1126], ["Ga", 0.0, 0.0, 0.1126], ["Ga", 0.1667, 0.3333, 0.1126], ["Ga", 0.3333, 0.6667, 0.1126], ["Ga", 0.3333, 0.1667, 0.1126], ["Ga", 0.5, 0.5, 0.1126], ["Ga", 0.6667, 0.8333, 0.1126], ["Ga", 0.5, 0.0, 0.1126], ["Ga", 0.6667, 0.3333, 0.1126], ["Ga", 0.8333, 0.6667, 0.1126], ["Ga", 0.8333, 0.1667, 0.1126], ["N", 0.1667, 0.6667, 0.1264], ["N", 0.3333, 1.0, 0.1264], ["N", 0.1667, 0.1667, 0.1264], ["N", 0.3333, 0.5, 0.1264], ["N", 0.5, 0.8333, 0.1264], ["N", 0.5, 0.3333, 0.1264], ["N", 0.6667, 0.6667, 0.1264], ["N", 0.8333, 1.0, 0.1264], ["N", 0.6667, 0.1667, 0.1264], ["N", 0.8333, 0.5, 0.1264], ["N", 0.0, 0.8333, 0.1264], ["N", 1.0, 0.3333, 0.1264], ["Ga", 0.1667, 0.6667, 0.1688], ["Ga", 0.3333, 1.0, 0.1688], ["Ga", 0.1667, 0.1667, 0.1688], ["Ga", 0.3333, 0.5, 0.1688], ["Ga", 0.5, 0.8333, 0.1688], ["Ga", 0.5, 0.3333, 0.1688], ["Ga", 0.6667, 0.6667, 0.1688], ["Ga", 0.8333, 1.0, 0.1688], ["Ga", 0.6667, 0.1667, 0.1688], ["Ga", 0.8333, 0.5, 0.1688], ["Ga", 0.0, 0.8333, 0.1688], ["Ga", 1.0, 0.3333, 0.1688], ["N", 0.0, 0.5, 0.1827], ["N", 0.1667, 0.8333, 0.1827], ["N", 0.0, 0.0, 0.1827], ["N", 0.1667, 0.3333, 0.1827], ["N", 0.3333, 0.6667, 0.1827], ["N", 0.3333, 0.1667, 0.1827], ["N", 0.5, 0.5, 0.1827], ["N", 0.6667, 0.8333, 0.1827], ["N", 0.5, 0.0, 0.1827], ["N", 0.6667, 0.3333, 0.1827], ["N", 0.8333, 0.6667, 0.1827], ["N", 0.8333, 0.1667, 0.1827], ["Ga", 0.0, 0.5, 0.2251], ["Ga", 0.1667, 0.8333, 0.2251], ["Ga", 0.0, 0.0, 0.2251], ["Ga", 0.1667, 0.3333, 0.2251], ["Ga", 0.3333, 0.6667, 0.2251], ["Ga", 0.3333, 0.1667, 0.2251], ["Ga", 0.5, 0.5, 0.2251], ["Ga", 0.6667, 0.8333, 0.2251], ["Ga", 0.5, 0.0, 0.2251], ["Ga", 0.6667, 0.3333, 0.2251], ["Ga", 0.8333, 0.6667, 0.2251], ["Ga", 0.8333, 0.1667, 0.2251], ["N", 0.1667, 0.6667, 0.239], ["N", 0.3333, 1.0, 0.239], ["N", 0.1667, 0.1667, 0.239], ["N", 0.3333, 0.5, 0.239], ["N", 0.5, 0.8333, 0.239], ["N", 0.5, 0.3333, 0.239], ["N", 0.6667, 0.6667, 0.239], ["N", 0.8333, 1.0, 0.239], ["N", 0.6667, 0.1667, 0.239], ["N", 0.8333, 0.5, 0.239], ["N", 0.0, 0.8333, 0.239], ["N", 1.0, 0.3333, 0.239], ["H", 0.3333, 1.0, 0.2611], ["H", 0.1667, 0.1667, 0.2611], ["H", 0.3333, 0.5, 0.2611], ["H", 0.5, 0.8333, 0.2611], ["H", 0.6667, 0.6667, 0.2611], ["H", 0.6667, 0.1667, 0.2611], ["H", 0.8333, 0.5, 0.2611], ["H", 0.0, 0.8333, 0.2611], ["H", 1.0, 0.3333, 0.2611], ["O", 0.4859, 0.3572, 0.9077], ["O", 0.1804, 0.1643, 0.6981], ["Al", 0.6316, 0.0614, 0.7655], ["O", 0.3432, 0.915, 0.8652], ["Al", 0.2039, 0.0008, 0.946], ["Al", 0.9819, 0.3466, 0.9427], ["O", 0.2738, 0.4786, 0.9091], ["O", 0.3731, 0.1547, 0.79], ["O", 0.3832, 0.8365, 0.698], ["O", 0.4121, 0.4442, 0.6916], ["Al", 0.0777, 0.4485, 0.7239], ["Al", 0.8258, 0.3619, 0.8883], ["O", 0.9302, 0.1309, 0.6912], ["Al", 0.203, 0.6765, 0.8089], ["Al", 0.9385, 0.5613, 0.8284], ["O", 0.8444, 0.2481, 0.8559], ["Al", 0.367, 0.2952, 0.7748], ["Ta", 0.1659, 0.9587, 0.8738], ["O", 0.7826, 0.853, 0.8507], ["Al", 0.8077, 0.5024, 0.9489], ["O", 0.9123, 0.7235, 0.748], ["Ta", 0.6097, 0.4932, 0.669], ["Al", 0.3218, 0.4999, 0.6652], ["O", 0.8958, 0.5175, 0.8651], ["Ta", 0.1812, 0.5149, 0.8784], ["Ta", 0.5012, 0.6708, 0.774], ["O", 0.9391, 0.3729, 0.7495], ["O", 0.3848, 0.2626, 0.738], ["O", 0.9356, 0.4607, 0.9626], ["Al", 0.4062, 0.1909, 0.8277], ["Al", 0.8587, 0.9791, 0.6674], ["O", 0.0283, 0.9611, 0.9585], ["O", 0.6906, 0.2522, 0.7605], ["O", 0.6069, 0.3245, 0.6519], ["O", 0.4016, 0.7022, 0.7457], ["O", 0.1438, 0.3802, 0.961], ["O", 0.4244, 0.4712, 0.7778], ["Ta", 0.7245, 0.936, 0.8157], ["Al", 0.8538, 0.8218, 0.9444], ["O", 0.4348, 0.4582, 0.9608], ["O", 0.7155, 0.8577, 0.648], ["O", 0.1227, 0.6273, 0.7227], ["Al", 0.9873, 0.2648, 0.8354], ["O", 0.8817, 0.1506, 0.6428], ["Al", 0.0645, 0.7508, 0.7291], ["O", 0.5082, 0.8935, 0.9128], ["O", 0.3366, 0.666, 0.6488], ["O", 0.9115, 0.3539, 0.6988], ["O", 0.755, 0.1217, 0.7969], ["O", 0.8211, 0.8811, 0.7062], ["O", 0.5968, 0.8883, 0.7812], ["O", 0.3521, 0.6702, 0.9609], ["O", 0.4711, 0.3541, 0.841], ["O", 0.2077, 0.8497, 0.6495], ["O", 0.1379, 0.3598, 0.8565], ["Al", 0.3119, 0.5042, 0.9448], ["Al", 0.8655, 0.0409, 0.7241], ["Al", 0.8545, 0.3132, 0.7833], ["O", 0.8388, 0.6552, 0.8177], ["Ta", 0.9977, 0.3136, 0.6673], ["O", 0.2297, 0.8649, 0.9614], ["Al", 0.7755, 0.2661, 0.726], ["O", 0.3375, 0.1683, 0.9605], ["Al", 0.3056, 0.7671, 0.7296], ["O", 0.6145, 0.2261, 0.7043], ["O", 0.8134, 0.5029, 0.9127], ["O", 0.5915, 0.9337, 0.8408], ["O", 0.5329, 0.1342, 0.8274], ["O", 0.9835, 0.0807, 0.7529], ["O", 0.6568, 0.3069, 0.8707], ["Al", 0.5632, 0.3982, 0.8737], ["O", 0.7276, 0.8613, 0.9591], ["O", 0.494, 0.0054, 0.6494], ["Al", 0.8597, 0.6351, 0.8854], ["O", 0.706, 0.5775, 0.7025], ["O", 0.1713, 0.4404, 0.6911], ["O", 0.2458, 0.7212, 0.912], ["O", 0.0189, 0.992, 0.6506], ["O", 0.2439, 0.0649, 0.8404], ["Al", 0.3505, 0.83, 0.6627], ["O", 0.7964, 0.9954, 0.9061], ["Al", 0.4471, 0.955, 0.8343], ["O", 0.3624, 0.0727, 0.6969], ["Al", 0.3566, 0.8198, 0.9415], ["O", 0.0179, 0.7794, 0.8688], ["O", 0.4823, 0.5242, 0.644], ["O", 0.6888, 0.5824, 0.8685], ["Ta", 0.1809, 0.0213, 0.6776], ["O", 0.8537, 0.1759, 0.9589], ["O", 0.7559, 0.6037, 0.6451], ["Al", 0.7062, 0.2595, 0.8382], ["O", 0.1923, 0.3875, 0.7425], ["O", 0.0237, 0.3446, 0.8002], ["O", 0.1976, 0.248, 0.7901], ["O", 0.8603, 0.8783, 0.7926], ["O", 0.9965, 0.4001, 0.9063], ["O", 0.0478, 0.0315, 0.8811], ["Al", 0.2826, 0.3273, 0.7167], ["O", 0.6462, 0.6923, 0.7511], ["Al", 0.9463, 0.7555, 0.7877], ["Al", 0.4682, 0.1569, 0.7287], ["Ta", 0.0331, 0.0565, 0.7893], ["O", 0.3566, 0.6621, 0.8661], ["O", 0.0435, 0.6627, 0.796], ["O", 0.9429, 0.0915, 0.8231], ["Ta", 0.6877, 0.0355, 0.9296], ["O", 0.6392, 0.3727, 0.9622], ["O", 0.9676, 0.4352, 0.6444], ["O", 0.7252, 0.2007, 0.9144], ["O", 0.247, 0.0027, 0.911], ["Al", 0.7745, 0.724, 0.7258], ["O", 0.1122, 0.9368, 0.7867], ["O", 0.2191, 0.8454, 0.7493], ["O", 0.4595, 0.0307, 0.7546], ["O", 0.2817, 0.5867, 0.7935], ["O", 0.1193, 0.5917, 0.8414], ["O", 0.0797, 0.8623, 0.7005], ["Al", 0.4743, 0.3317, 0.9433], ["O", 0.1787, 0.3574, 0.6445], ["O", 0.3354, 0.1423, 0.6483], ["O", 0.5186, 0.9746, 0.9609], ["O", 0.8519, 0.7812, 0.9081], ["O", 0.3265, 0.8653, 0.8059], ["O", 0.6052, 0.7144, 0.813], ["Al", 0.712, 0.6778, 0.8364], ["Al", 0.8691, 0.9186, 0.8838], ["Al", 0.4989, 0.1504, 0.6697], ["O", 0.8374, 0.6672, 0.9624], ["Al", 0.2998, 0.9676, 0.778], ["O", 0.7393, 0.0841, 0.7337], ["Al", 0.3778, 0.805, 0.886], ["Al", 0.1915, 0.4089, 0.7821], ["O", 0.8119, 0.3915, 0.8125]]}, "definitions": "The barrier for holes is the channel's valence edge less the insulator's, and that for electrons is the insulator's conduction edge less the channel's. By our own rule, the glass's valence edge passes over one filled level for every 20 anions, which in oxides usually puts it 0.2 to 0.7 eV under the highest, and with nitrogen can put it further. Its conduction edge passes over up to as many empty levels that are spread over fewer than ten atoms.", "run_times": ["r²SCAN and HSE06 on the channel's crystal (4 atoms): 11 s on 16 vCPUs (Intel Xeon).", "melt, quench and vibrations of the glass with PET-MAD, 6 runs (119 atoms): 1,177 to 2,408 s each on 4 vCPUs (AMD EPYC, Intel Xeon).", "r²SCAN relaxation of the glass in the DFT code, 6 runs (119 atoms): 113 to 443 s each on 16 vCPUs (AMD EPYC, Intel Xeon).", "levels of the glass in the DFT code, once with HSE06 and twice with dielectric-dependent PBE0, 6 runs (119 atoms): 193 to 352 s each on 16 vCPUs (AMD EPYC, Intel Xeon).", "melt and quench of the insulator on the channel with PET-MAD, 10 runs (301 atoms): 743 to 2,340 s each on 16 vCPUs (AMD EPYC, Intel Xeon).", "r²SCAN relaxation of the stack in the DFT code, 10 runs (391 atoms): 323 to 954 s each on 16 vCPUs (AMD EPYC, Intel Xeon)."]}